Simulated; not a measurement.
{"formula": "Pb(SeH)I", "space_group": "P6_3mc", "property": "Bader charges", "method": {"name": "r²SCAN+rVV10, with Bader's analysis of the density", "program": "our DFT code", "known_error": "In our tests on over 100 crystals, our DFT code's and VASP's mean charges of an element differed by 0.01 e in the median, and by about 0.3 e at most, in perchlorates, where our DFT code's match a calculation with all the electrons."}, "notes": ["A Bader charge is not an oxidation state: in a salt it's usually smaller, and in an alloy it also counts how the atoms share the space.", "Our own script averages the atoms' charges, and gives any maximum of the density on a bond between two like atoms of a non-metal or metalloid to those atoms.", "The values leave out spin–orbit coupling.", "The remaining notes are on the crystal's structure and ground state.", "Without spin–orbit coupling, the gap in r²SCAN+rVV10 of a compound of Pb, Bi or Po can be far wider than the real one, as it is in PbTe and Bi₂Te₃.", "With spin–orbit coupling a gap in r²SCAN+rVV10 is usually too narrow, so it needn't be nearer the real one than the gap without."], "structure": {"cell": {"a": 4.719, "c": 12.78}, "sites": [["Pb", "2b", "1/3", "2/3", 0], ["H", "2a", 0, 0, 0.2139], ["Se", "2a", 0, 0, 0.0991], ["I", "2b", "1/3", "2/3", 0.3487]], "relaxed_in": "r²SCAN+rVV10", "starting_structure": "a calculated one, made by putting other elements into a structure from the Materials Project or the Crystallography Open Database and relaxing it with the learned potential PET-OMat"}, "values": {"mean_charges_e": {"Pb": 1.03, "H": -0.02, "Se": -0.44, "I": -0.56}, "mean_basin_volumes_Å3": {"Pb": 27.3, "H": 7.5, "Se": 36.0, "I": 50.6}}, "ground_state": {"method": "r²SCAN+rVV10", "program": "our DFT code", "energy_above_hull_meV_per_atom": 53, "magnetic_order": "none"}, "run_times": {"this_property": ["Our DFT code, r²SCAN+rVV10 single point with Bader charges (8 atoms, 192 k-points): 25 s on 4 vCPUs (Intel Xeon)."]}}